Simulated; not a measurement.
{"formula": "BaZnF4", "space_group": "Cmc2_1", "property": "the elastic constants, and the bulk, shear and Young's moduli", "method": {"name": "small strains, starting from the crystal as relaxed in RPBE", "program": "our DFT code", "run_in": "RPBE", "as_run": ["Our DFT code strained the relaxed crystal, in RPBE."], "by_quantity": ["bulk modulus: RPBE, Hill's mean"], "in_general": "The cell is strained slightly along each independent direction, its atoms are relaxed, and the elastic constants are read from the stresses, in the ground state's own method and magnetic order. The moduli are Hill's means for a dense polycrystal at 0 K. They say how a perfect crystal gives at first, and nothing of when it yields or breaks. Our DFT code, VASP or ABINIT gives the forces and stresses, and our own scripts fit the constants to them. Outside our DFT code they also relax the atoms, and they correct VASP's stress for its cutoff."}, "notes": ["Our DFT code strained the relaxed crystal, in RPBE."], "values": {"bulk_modulus_in_GPa": 49, "shear_modulus_in_GPa": 19, "Young's_modulus_in_GPa": 50}, "structure": {"cell": {"a": 4.282, "b": 15.352, "c": 6.07}, "sites": [["Ba", "4a", 0, 0.1518, 0], ["Zn", "4a", 0, 0.4157, 0.0454], ["F", "4a", 0, 0.0803, 0.5727], ["F", "4a", 0, 0.303, 0.2364], ["F", "4a", 0, 0.3395, 0.7711], ["F", "4a", 0, 0.4688, 0.3836]], "relaxed_in": "RPBE", "starting_structure": "a measured one from the Crystallography Open Database"}, "notes_on_the_results": {"notes": ["Elastic constants in GPa (atoms relaxed under strains of about 1%, x along a and y in the plane of a and b): C₁₁ = 98.2, C₁₂ = 34.2, C₁₃ = 51.0, C₂₂ = 59.9, C₂₃ = 32.4, C₃₃ = 64.5, C₄₄ = 11.4, C₅₅ = 34.8, C₆₆ = 22.3.", "A polycrystal, by Hill's mean: bulk modulus 48.8 GPa, shear modulus 19.0 GPa, Young's modulus 50.4 GPa, Poisson's ratio 0.33."]}, "run_times": {"this_calculation": ["Our DFT code, RPBE relaxation in a fixed cell for the elastic constants, 6 runs (12 atoms, 120 k-points): from 21 s (7 steps) to 36 s (6 steps) on 16 vCPUs, summing to 3.0 min.", "Our DFT code, RPBE relaxation in a fixed cell for the elastic constants (12 atoms, 120 k-points, 5 steps): 22 s on 4 vCPUs (AMD EPYC).", "Together these used 49 vCPU-minutes."]}}